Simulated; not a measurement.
{"material": "AlN with Ca on 16.7% of the cation sites and Zr on 16.7% of the cation sites, as a (0001) film at -3% biaxial strain", "series": ["AlN with 8 X on cation sites and 8 Zr on cation sites, in a cell of 48 formula units, as a film at -3% strain: the element X changes", "AlN with 8 Ca on cation sites and 8 X on cation sites, in a cell of 48 formula units, as a film at -3% strain: the element X changes", "AlN with n Ca on cation sites and n Zr on cation sites, in a cell of 48 formula units, as a film at -3% strain: the number n changes", "AlN with 8 Ca on cation sites and 8 Zr on cation sites, in a cell of 48 formula units, as a film: the strain changes"], "method": "Plane-wave PAW DFT in our DFT code, with static nuclei, in a neutral periodic cell of 48 formula units, Al32Ca8Zr8N48. Structures were searched with the learned potential PET-MAD, which also proposed the steps, and relaxed on r²SCAN+rVV10's forces at the k-point (¼, ¼, ¼). Values in r²SCAN, PBEsol and LDA are each relaxed again in that functional, on its own lattice, and HSE06's are single points on the r²SCAN+rVV10 structures. Energies, gaps and charges are taken on four k-points that include Γ, after a search for lower electronic states, which also tries spin in the main method, and in the others if the gap is narrow. A gap is between the last filled and the first empty level there, a defect's included. The smooth cutoff is centred at 570 eV, or 510 eV in HSE06. The film is a bulk cell with no surfaces, whose plane is held at this strain from the same composition's stress-free wurtzite phase (positive is tensile). Its height is free. The cations are in one fixed quasi-random arrangement. Coordinations are Hoppe's effective ones, with their weighted bond lengths. The layered structure is the wurtzite's own cell, relaxed with each column's mean buckling held at zero, so it needn't be a minimum. Two cells' levels are lined up by the mean electrostatic potential at their N atoms. There is no vibrational, surface or interface energy.", "known_errors": ["The checks against measurements give mean differences, for r²SCAN+rVV10 unless another method is named. Our marks were set beforehand. A value's is in brackets, and changes between compositions or stresses have to be within 50% of their size, with 80% going the right way.", "The lattice constant a, against AlScN and GaScN films: 0.8% off on 13 values (mark 1%); the changes are 31% off; 9 of 9 go the right way. This met our marks.", "The ratio c/a, against AlScN, AlBN, GaScN and ZnMgO films: 0.9% off on 20 values (mark 1.5%); the changes are 33% off; 12 of 12 go the right way. This met our marks.", "The HSE06 gap, against AlScN, AlBN, AlYN and ZnMgO films: 12% off on 13 values (mark 10%); the changes are 39% off; 7 of 8 go the right way. This missed our marks.", "The dopant's share past which rock salt is lower than wurtzite, against where it first appears in films: 33% off on 4 values (mark 25%). This missed our marks. It's 49% against 35 to 40% in AlScN, 37% against 58% in ZnMgO, and 19% against 30% in AlCrN.", "Other dopants weren't checked, nor the effects of vacancies or strain.", "VASP's r²SCAN+rVV10 differs by 1% on 7 energies (of 339 meV per formula unit on average).", "In undoped crystals, on 33 energies (of 350 meV per formula unit on average), the differences from the RPA are 3% for r²SCAN+rVV10, 5% for r²SCAN, 9% for PBEsol, 6% for LDA and 4% for HSE06.", "A doped cell's stress-free phases are searched twice, the second time harder. So a lower form may remain.", "Another quasi-random arrangement of the dopants changed 36 energies between phases by 5% on average, and 27 meV per formula unit at most."], "changes": {"from": "AlN with Ca on 16.7% of the cation sites and Zr on 16.7% of the cation sites, as a (0001) film at 0% biaxial strain", "the wurtzite phase's gap, in eV": {"r²SCAN+rVV10": 0.05, "r²SCAN": 0.04, "PBEsol": 0.05, "LDA": 0.07, "HSE06": 0.04, "methods_agree_on_the_sign": "yes"}, "the wurtzite phase's last filled and first empty levels, in eV": {"HSE06": [-0.04, 0.0]}}, "phases": {"wurtzite": {"search": "PET-MAD relaxed 17 starts, of which 17 kept this phase, and r²SCAN+rVV10 refined 1.", "r²SCAN+rVV10": {"a_A": 3.206, "c_A": 5.302, "c_over_a": 1.654, "mean_u": 0.3768, "least_and_most_buckling_of_a_column_A": [0.35, 0.83], "volume_per_cation_site_A3": 23.6, "by_element": {"Al": {"coordination": 3.9, "bond_A": 1.891, "bader_charge_e": 2.49}, "Ca": {"coordination": 4.0, "bond_A": 2.257, "bader_charge_e": 1.42}, "Zr": {"coordination": 3.9, "bond_A": 2.051, "bader_charge_e": 2.25}, "N": {"coordination": 3.5, "bond_A": 1.928, "bader_charge_e": -2.27}}, "mean_stress_in_the_plane_GPa": -8.8}, "r²SCAN": {"a_A": 3.21, "c_A": 5.312}, "PBEsol": {"a_A": 3.211, "c_A": 5.3}, "LDA": {"a_A": 3.187, "c_A": 5.254}, "gap_eV": {"r²SCAN+rVV10": 1.96, "r²SCAN": 1.97, "PBEsol": 1.63, "LDA": 1.6, "HSE06": 2.71}}, "layered hexagonal (held flat)": {"not_found": "In r²SCAN+rVV10 it distorted past our own limit of 0.40 Å rms. It ended 0.47 Å rms from that lattice's sites. That end lies at +413.3 meV per formula unit from the wurtzite phase."}}, "r²SCAN+rVV10_structure_of_the_wurtzite_phase": {"cell_A": [[9.619, 0.0, 0.0], [0.0, 11.107, 0.0], [0.0, 0.0, 10.604]], "fractional_positions": {"Al": "0.9982 0.0123 0.9907; 0.1674 0.2430 0.9987; 0.0016 0.1557 0.2421; 0.9948 0.0100 0.5013; 0.1542 0.2589 0.5041; 0.9961 0.1705 0.7449; 0.1613 0.4145 0.7429; 0.9902 0.6723 0.2684; 0.1594 0.9296 0.2607; 0.9901 0.5009 0.5196; 0.9863 0.6682 0.7436; 0.1570 0.9187 0.7458; 0.3296 0.1670 0.2575; 0.5072 0.4075 0.2550; 0.5128 0.2525 0.4886; 0.3302 0.4948 0.0174; 0.4997 0.7391 0.9937; 0.5134 0.9243 0.2628; 0.5183 0.7521 0.5024; 0.5108 0.9027 0.7377; 0.8329 0.2448 0.9833; 0.6729 0.1568 0.2585; 0.6769 0.9977 0.5000; 0.8355 0.2460 0.5032; 0.6709 0.1641 0.7305; 0.8315 0.4120 0.7416; 0.6569 0.4960 0.9953; 0.8376 0.9233 0.2614; 0.6799 0.4994 0.5070; 0.8310 0.7569 0.5108; 0.6709 0.6639 0.7406; 0.8403 0.9249 0.7419", "Ca": "0.1630 0.4002 0.2558; 0.3442 0.9886 0.0073; 0.3458 0.0114 0.4884; 0.3319 0.1550 0.7383; 0.5096 0.4106 0.7558; 0.3395 0.6862 0.7697; 0.6668 0.0016 0.9894; 0.8043 0.7626 0.9874", "Zr": "0.9934 0.4948 0.9872; 0.1376 0.7615 0.0112; 0.1639 0.7571 0.5026; 0.5059 0.2492 0.0107; 0.3376 0.6738 0.2337; 0.3377 0.4905 0.5005; 0.8319 0.4067 0.2537; 0.6712 0.6697 0.2563", "N": "0.9975 0.9965 0.1827; 0.1645 0.2178 0.1739; 0.9973 0.1713 0.4287; 0.1454 0.4251 0.4628; 0.0025 0.0107 0.6799; 0.1402 0.2605 0.6799; 0.0018 0.1759 0.9309; 0.1770 0.4108 0.9422; 0.9824 0.5202 0.1846; 0.1473 0.7606 0.2144; 0.9845 0.6600 0.4477; 0.1397 0.9229 0.4333; 0.9950 0.5011 0.7028; 0.1344 0.7582 0.6898; 0.9945 0.6613 0.9205; 0.1478 0.9204 0.9275; 0.3384 0.9972 0.2341; 0.5079 0.2421 0.2112; 0.3265 0.2162 0.4293; 0.5309 0.4170 0.4318; 0.3329 0.9550 0.6948; 0.5214 0.2355 0.6571; 0.3331 0.1800 0.9486; 0.4899 0.4230 0.9705; 0.3541 0.4950 0.1998; 0.5130 0.7689 0.1756; 0.3519 0.6738 0.4350; 0.5360 0.9016 0.4329; 0.3142 0.4979 0.6849; 0.5289 0.7480 0.6701; 0.3202 0.6642 0.0009; 0.5091 0.8779 0.9111; 0.6743 0.9998 0.2079; 0.8343 0.2360 0.1734; 0.6779 0.1640 0.4354; 0.8387 0.4128 0.4495; 0.6730 0.9988 0.6817; 0.8355 0.2498 0.6824; 0.6719 0.1880 0.9090; 0.8145 0.4095 0.9306; 0.6628 0.4933 0.1806; 0.8414 0.7604 0.2093; 0.6786 0.6619 0.4477; 0.8408 0.9184 0.4451; 0.6949 0.5090 0.6774; 0.8317 0.7560 0.6917; 0.6333 0.6408 0.9193; 0.8586 0.9367 0.9126"}}, "run_times": ["one phase's search with PET-MAD, and its r²SCAN+rVV10 relaxations in our DFT code, 2 runs (96 atoms): 194 to 240 s each on 8 vCPUs (AMD EPYC).", "one phase's r²SCAN+rVV10 relaxations in our DFT code as a clamped film, with starts and steps from PET-MAD (96 atoms): 154 s on 8 vCPUs (Intel Xeon).", "one route's r²SCAN+rVV10 relaxations and elastic bands in our DFT code, with starts and steps from PET-MAD (96 atoms): 5,051 s on 8 vCPUs (AMD EPYC 9755).", "r²SCAN+rVV10 single points in our DFT code, with a search for lower electronic states and Bader charges (96 atoms): 479 s on 8 vCPUs (AMD EPYC 9755).", "the phases, bands and saddle relaxed again in r²SCAN, in our DFT code, with steps from PET-MAD (96 atoms): 3,373 s on 8 vCPUs (AMD EPYC 9755).", "r²SCAN single points in our DFT code, with a search for lower electronic states (96 atoms): 198 s on 8 vCPUs (AMD EPYC 9755).", "the phases, bands and saddle relaxed again in PBEsol, in our DFT code, with steps from PET-MAD (96 atoms): 2,076 s on 8 vCPUs (AMD EPYC 9755).", "PBEsol single points in our DFT code, with a search for lower electronic states (96 atoms): 50 s on 8 vCPUs (AMD EPYC 9755).", "the phases, bands and saddle relaxed again in LDA, in our DFT code, with steps from PET-MAD (96 atoms): 2,811 s on 8 vCPUs (AMD EPYC 9755).", "LDA single points in our DFT code, with a search for lower electronic states (96 atoms): 33 s on 8 vCPUs (AMD EPYC 9755).", "HSE06 single points in our DFT code, with a search for lower electronic states (96 atoms): 22 s on one H100."]}